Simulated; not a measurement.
{"series": "Crystals of Zr2 with 4 ligands bound by 1 N, 2 ligands bound by 1 N to 2 metal atoms", "what_changes": "the ligands, or the crystal's form", "about": "These values are gathered from the members' own records, and the series may have further members that aren't given here. A pair of members is compared in the methods that have both. The methods disagree on it if two put it in opposite orders, each by more than any stated margin, and it's otherwise too close to tell if one is within that margin. Signs are counted likewise. A percentage is null where the mean size is within the margin. Agreement between methods doesn't show that they're right.", "quantities": [{"quantity": "the static energy of sublimation, in kJ/mol", "methods_and_checks": ["Plane-wave PAW DFT in VASP 6.6.1, at 520 eV, without spin–orbit coupling. rev-vdW-DF2 relaxed the crystal, with its cell and in its starting symmetry unless a mode at Γ proved clearly unstable, and the free molecule. r²SCAN-D4, r²SCAN+rVV10 and, in all but the dearest crystals, PBE0-D4 are single points on those structures. The compound is taken to stay this crystal and to evaporate whole: melting, other crystal forms, the loss of a ligand and decomposition weren't calculated, so a value doesn't show that it can be sublimed. In a check against measurements, rev-vdW-DF2 met our marks for enthalpies and temperatures, but missed our mark for changes between like compounds. They're mostly halides, carbonyls, cyclopentadienyls and β-diketonates, with no amide or alkoxide. Some vibrations, single points and gases' shapes were redone after its first scores. On 69 measured crystals the enthalpy's mean error was 13% in rev-vdW-DF2, 13% in r²SCAN-D4, 19% in r²SCAN+rVV10 and 11% in PBE0-D4, with biases of +8%, +3%, +17% and +3%. Part of that is the measurements', as two of one compound differ by 13% on average, in the 39 that have several. In rev-vdW-DF2 the change between 92 like pairs was off by 14 kJ/mol (81% of its mean size), with the right sign in 40 of the 53 changes of 10 kJ/mol or more. On 29, the kelvins at which a measured pressure is reached were off by 8%, 12%, 8% and 12%, in that order of methods, and the pressures by a mean 1.0, 1.6, 1.0 and 1.7 powers of ten. For the 16 metal-organics, hypothetical packings included, log10 of the calculated pressure over the measured one averaged +1.2, +1.9, +0.1 and +2.4, and 9 M(acac)3's entropies of sublimation were 12 to 20% too high, which r²SCAN+rVV10's high enthalpies offset. Hypothetical packings were off by 24% in 25 enthalpies and 15% in 6 temperatures, in rev-vdW-DF2. The worst temperature, ZrBr4's, was off by -44%."], "members": [{"member": "Zr2(C6H15NSi)2(NMe2)4 (C6H15NSi is CC(C)(C)[Si](C)(C)[N-2]; NMe2 is C[N-]C) in P2_1/c, COD 4327004", "note": "Free Zr2(C6H15NSi)2(NMe2)4 has 1 mode under 15 cm⁻¹ in size. Unless it's only a group's turning, such a mode swings too far in the harmonic model, and each may overstate the pressure two to four times.", "rev-vdW-DF2": 154.5, "r²SCAN-D4": 136.5, "r²SCAN+rVV10": 162.1, "PBE0-D4": 124.9}, {"member": "Zr2(C6H15NSi)2(NMe2)4 (C6H15NSi is CC[Si]([N-2])(CC)CC; NMe2 is C[N-]C) in P2_1/c, hypothetical, packed as its analogue in COD 4327002", "rev-vdW-DF2": 147.1, "r²SCAN-D4": 127.4, "r²SCAN+rVV10": 149.8, "PBE0-D4": 119.0}], "agreement": {"margin": 2.0, "all methods": {"on_each_member's_sign": {"agree": 2, "disagree": 0}, "on_each_pair's_order": {"agree": 1, "disagree": 0}}, "r²SCAN-D4 against rev-vdW-DF2": {"on_each_member's_sign": {"agree": 2, "disagree": 0}, "on_each_pair's_order": {"agree": 1, "disagree": 0}, "mean_difference": -18.8, "mean_absolute_difference_as_percent_of_the_mean_size": 12.5, "mean_absolute_difference_in_changes_between_members_as_percent_of_their_mean_size": 23.0}, "r²SCAN+rVV10 against rev-vdW-DF2": {"on_each_member's_sign": {"agree": 2, "disagree": 0}, "on_each_pair's_order": {"agree": 1, "disagree": 0}, "mean_difference": 5.15, "mean_absolute_difference_as_percent_of_the_mean_size": 3.4, "mean_absolute_difference_in_changes_between_members_as_percent_of_their_mean_size": 66.2}, "PBE0-D4 against rev-vdW-DF2": {"on_each_member's_sign": {"agree": 2, "disagree": 0}, "on_each_pair's_order": {"agree": 1, "disagree": 0}, "mean_difference": -28.8, "mean_absolute_difference_as_percent_of_the_mean_size": 19.1, "mean_absolute_difference_in_changes_between_members_as_percent_of_their_mean_size": 20.3}}}, {"quantity": "the temperature at which the crystal's vapour pressure is 133 Pa, in K", "methods_and_checks": ["Plane-wave PAW DFT in VASP 6.6.1, at 520 eV, without spin–orbit coupling. rev-vdW-DF2 relaxed the crystal, with its cell and in its starting symmetry unless a mode at Γ proved clearly unstable, and the free molecule. r²SCAN-D4, r²SCAN+rVV10 and, in all but the dearest crystals, PBE0-D4 are single points on those structures. The compound is taken to stay this crystal and to evaporate whole: melting, other crystal forms, the loss of a ligand and decomposition weren't calculated, so a value doesn't show that it can be sublimed. Every method shares rev-vdW-DF2's harmonic vibrations. The crystal has no thermal expansion or disorder, which overstates the entropy of sublimation and the pressure. The gas is ideal, with one conformer and any mirror image. Above its melting point the real pressure is the liquid's, which is lower. In a check against measurements, rev-vdW-DF2 met our marks for enthalpies and temperatures, but missed our mark for changes between like compounds. They're mostly halides, carbonyls, cyclopentadienyls and β-diketonates, with no amide or alkoxide. Some vibrations, single points and gases' shapes were redone after its first scores. On 69 measured crystals the enthalpy's mean error was 13% in rev-vdW-DF2, 13% in r²SCAN-D4, 19% in r²SCAN+rVV10 and 11% in PBE0-D4, with biases of +8%, +3%, +17% and +3%. Part of that is the measurements', as two of one compound differ by 13% on average, in the 39 that have several. In rev-vdW-DF2 the change between 92 like pairs was off by 14 kJ/mol (81% of its mean size), with the right sign in 40 of the 53 changes of 10 kJ/mol or more. On 29, the kelvins at which a measured pressure is reached were off by 8%, 12%, 8% and 12%, in that order of methods, and the pressures by a mean 1.0, 1.6, 1.0 and 1.7 powers of ten. For the 16 metal-organics, hypothetical packings included, log10 of the calculated pressure over the measured one averaged +1.2, +1.9, +0.1 and +2.4, and 9 M(acac)3's entropies of sublimation were 12 to 20% too high, which r²SCAN+rVV10's high enthalpies offset. Hypothetical packings were off by 24% in 25 enthalpies and 15% in 6 temperatures, in rev-vdW-DF2. The worst temperature, ZrBr4's, was off by -44%."], "members": [{"member": "Zr2(C6H15NSi)2(NMe2)4 (C6H15NSi is CC(C)(C)[Si](C)(C)[N-2]; NMe2 is C[N-]C) in P2_1/c, COD 4327004", "note": "Free Zr2(C6H15NSi)2(NMe2)4 has 1 mode under 15 cm⁻¹ in size. Unless it's only a group's turning, such a mode swings too far in the harmonic model, and each may overstate the pressure two to four times.", "rev-vdW-DF2": 440.0, "r²SCAN-D4": 387.0, "r²SCAN+rVV10": 462.0, "PBE0-D4": 353.0}, {"member": "Zr2(C6H15NSi)2(NMe2)4 (C6H15NSi is CC[Si]([N-2])(CC)CC; NMe2 is C[N-]C) in P2_1/c, hypothetical, packed as its analogue in COD 4327002", "rev-vdW-DF2": 466.0, "r²SCAN-D4": 402.0, "r²SCAN+rVV10": 475.0, "PBE0-D4": 375.0}], "agreement": {"margin": 5.0, "all methods": {"on_each_member's_sign": {"agree": 2, "disagree": 0}, "on_each_pair's_order": {"agree": 1, "disagree": 0}}, "r²SCAN-D4 against rev-vdW-DF2": {"on_each_member's_sign": {"agree": 2, "disagree": 0}, "on_each_pair's_order": {"agree": 1, "disagree": 0}, "mean_difference": -58.5, "mean_absolute_difference_as_percent_of_the_mean_size": 12.9, "mean_absolute_difference_in_changes_between_members_as_percent_of_their_mean_size": 42.3}, "r²SCAN+rVV10 against rev-vdW-DF2": {"on_each_member's_sign": {"agree": 2, "disagree": 0}, "on_each_pair's_order": {"agree": 1, "disagree": 0}, "mean_difference": 15.5, "mean_absolute_difference_as_percent_of_the_mean_size": 3.4, "mean_absolute_difference_in_changes_between_members_as_percent_of_their_mean_size": 50.0}, "PBE0-D4 against rev-vdW-DF2": {"on_each_member's_sign": {"agree": 2, "disagree": 0}, "on_each_pair's_order": {"agree": 1, "disagree": 0}, "mean_difference": -89.0, "mean_absolute_difference_as_percent_of_the_mean_size": 19.6, "mean_absolute_difference_in_changes_between_members_as_percent_of_their_mean_size": 15.4}}}]}